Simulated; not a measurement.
{"step": "Ru(Me-amd)(CO)* → Ru(CO)* + Me-amd*", "abbreviations": {"Me-amd": "N,N'-dimethylacetamidinate, C4H9N2"}, "face": "Ru(10-11)", "about": "Part of a network of reactions for the thermal atomic layer deposition of Ru on itself. The slab was cut from the crystal at rev-vdW-DF2's lattice (a = 2.711, c = 4.276 Å), and is 6.5 Å thick, with its lowest 50% of atoms held. In rev-vdW-DF2 its surface energy is 10% above that of the lowest face that was tried, (0001). In rev-vdW-DF2's tests of this slab with Cl, CO and an adatom, a finer k-mesh than the energies' moved an energy of adsorption by up to 0.02 eV (1.0%), a wider cell (where the site was the same) by 0.008 eV (0.4%), and more held layers by 0.09 eV (4.8%), where the percentages are of those energies' mean size.", "method": "Plane-wave PAW DFT in our DFT code. rev-vdW-DF2 made the structures and vibrations, from starts that learned potentials proposed, and r²SCAN+rVV10, optB88-vdW and RPBE are single points on those structures. optB88-vdW is close kin to rev-vdW-DF2, so their agreement shows little, and RPBE has no dispersion, so it binds large fragments too weakly. A star marks what is adsorbed. Each fragment is alone in its cell on a clean face, where a film that grows is crowded and rough. Energies are electronic, with no zero-point energy unless they say so. The slab is Ru56, with its lowest 28 atoms held, in a cell of 0.93 nm² by 25 Å, with a dipole correction. Its k-mesh is 2×2 shifted for structures and 3×3 for energies, which are extrapolated from a Gaussian smearing of 0.2 eV. Each energy had a search for lower electronic states. rev-vdW-DF2's also tested for a magnet, and the other methods have spin only where it found one. Wavenumbers are with the slab held still, so by the reduced mass the stretch of a bond to one of its atoms is too low, by up to about half where that atom is much the lighter. Reactants and products are each at their lowest found, and apart, from runs that aren't among those timed here. Atoms count as bonded within 1.22 times the sum of their covalent radii plus 0.1 Å, and hollows of different stacking aren't told apart.", "search": "The learned potential PET-MAD began 32 scans, and refined the lowest, which it also tried at 24 other places. Another learned potential climbed from 32 copies of the lowest tops. DFT tried 3 of the lowest paths, and a lower one may exist. Moves between sites and conformers are taken to be faster than the step. One calculator jumped between all these structures, which is the likely cause of any warning on its trajectory's energy.", "known_errors": ["Against 15 barriers of small molecules on Ru, Rh, Ir and NiAl, derived from measurements (three are those of functionals that match molecular beams, one of them RPBE), the mean absolute error was 0.41 eV (46% of the mean size) in rev-vdW-DF2, 0.50 (55%) in r²SCAN+rVV10, 0.35 (39%) in optB88-vdW and 0.16 (18%) in RPBE. On average rev-vdW-DF2 put the 7 from the gas 0.56 eV (77%) too low, the 5 splittings on the surface 0.29 eV (31%) too low and the 3 recombinations 0.28 eV (22%) too high. In rev-vdW-DF2, 29 differences between them of over 0.2 eV (0.87 on average) were 58% off, and 86% had the right sign. So rev-vdW-DF2 missed our pass mark (0.2 eV and 25%, with differences under 50% off and 85% right in sign). RPBE met it. Trends between faces are barely tested. No measured case had a halogen, a precursor or a large ligand, or was on Mo or a silicide.", "In all 26 whole reactions that were checked against tabulated enthalpies (of metal halides, carbonyls and RuO₄), all four methods put the way from the gaseous precursor to the film too far uphill, by a mean 1.6 to 1.9 eV a molecule (47% to 57% of the mean size). Their spread doesn't show this error, and how it's shared among the steps is unknown.", "A random 162 steps were searched again on PET-MAD alone, about three times as hard and from another seed. In rev-vdW-DF2 its top was over 0.1 eV lower (about 14% of a typical barrier) in 24, and that much higher in 11. Only 10 of the lower ones were converged saddles that lead to the products, and those were at most 0.5 eV lower.", "As a test of the program alone, VASP made r²SCAN+rVV10 single points on the same structures for 1099 steps of smaller fragments without spin. Its barriers differed from our DFT code's by a mean 0.004 eV (0.6% of their mean size), and by at most 0.03."], "outcome": "The top is a saddle that was converged on DFT's forces, with a negative curvature along its mode. DFT relaxations from its two sides gave the structures before and after it. Those could stop at 0.05 eV/Å, so either may be a shelf and no true minimum.", "top_above_the_reactants_eV": {"rev-vdW-DF2": 0.49, "r²SCAN+rVV10": 0.52, "optB88-vdW": 0.38, "RPBE": 0.08, "range": "0.44 eV, 120% of their mean size (0.14 eV without RPBE)"}, "reaction_energy_eV": {"rev-vdW-DF2": -0.22, "r²SCAN+rVV10": -0.22, "optB88-vdW": -0.24, "RPBE": -0.49, "range": "0.27 eV, 92% of their mean size (0.02 eV without RPBE)", "signs": "agree"}, "rates": {"about": "By transition-state theory, at kT/h over the highest in free energy of the top and the two sides, with no tunnelling, diffusion or count of equivalent paths. Where two fragments meet, a constant is per site, and is to be multiplied by both coverages. The adsorbate's atoms vibrate harmonically on a rigid slab, with imaginary modes and those under 50 cm⁻¹ raised to that, which understates the entropy of what is loosely bound.", "°C": [200, 300, 400], "forward": {"rev-vdW-DF2_zero_point_change_to_the_top_eV": -0.04, "rev-vdW-DF2_prefactor_over_the_top_at_300_°C_per_s": "2.4e+14", "log10_rate_constant_per_s": {"rev-vdW-DF2": [9.4, 10.4, 11.0], "r²SCAN+rVV10": [9.2, 10.1, 10.8], "optB88-vdW": [10.6, 11.3, 11.8], "RPBE": [13.0, 13.1, 13.1], "range": [3.8, 3.0, 2.3], "range_without_RPBE": [1.4, 1.2, 1.0]}}, "backward": {"rev-vdW-DF2_zero_point_change_to_the_top_eV": 0.0, "rev-vdW-DF2_prefactor_over_the_top_at_300_°C_per_s": "2.1e+13", "log10_rate_constant_per_s": {"rev-vdW-DF2": [5.8, 7.1, 8.1], "r²SCAN+rVV10": [5.5, 6.9, 7.9], "optB88-vdW": [6.7, 7.9, 8.7], "RPBE": [6.4, 7.4, 8.1], "range": [1.2, 1.0, 0.8], "range_without_RPBE": [1.2, 1.0, 0.8]}}}, "in_rev-vdW-DF2": {"apart": {"Ru(Me-amd)(CO)*": "Ru to 4 Ru; N to 1 Ru; C to 1 Ru; N to 2 Ru; C to 3 Ru; O to 1 Ru", "Ru(CO)*": "Ru to 4 Ru; C to 3 Ru", "Me-amd*": "N to 2 Ru (×2); C to 2 Ru"}, "along_the_path": {"before": {"eV_against_the_top_on_the_structures_mesh": -0.29, "parting_Ru1–N12_Å": 2.23, "bonded": "Ru to 4 Ru; N to 1 Ru (×2); C to 2 Ru"}, "top": {"eV_against_the_top_on_the_structures_mesh": 0.0, "parting_Ru1–N12_Å": 2.97, "bonded": "Ru to 4 Ru; N to 1 Ru (×2); C to 3 Ru"}, "after": {"eV_against_the_top_on_the_structures_mesh": -0.21, "parting_Ru1–N12_Å": 3.58, "bonded": "Ru to 4 Ru; N to 1 Ru; N to 2 Ru; C to 3 Ru"}}, "at_the_top": {"bonds_to_the_slab_Å": {"Ru1–Ru(s)": [2.51, 2.53, 2.55, 2.56], "N6–Ru(s)": [2.1], "N12–Ru(s)": [2.1], "C17–Ru(s)": [1.99, 2.38, 2.5]}, "own_bonds_Å": {"C2–N6": 1.47, "N6–C7": 1.33, "C7–C8": 1.51, "C7–N12": 1.35, "N12–C13": 1.47, "Ru1–C17": 2.04, "Ru1–O18": 2.24, "C17–O18": 1.25}, "bader_charge_e": -0.81, "bader_charges_e": {"Ru1": 0.2, "C2": 0.31, "N6": -1.09, "C7": 0.99, "C8": 0.01, "N12": -1.08, "C13": 0.31, "C17": 0.43, "O18": -1.08}, "work_function_eV": {"clean": 5.2, "with_it": 3.91}, "d_band_centre_of_the_bonded_atoms_when_clean_eV": -1.38, "largest_move_of_a_slab_atom_Å": 0.13, "wavenumbers_cm-1": "118i 52 66 85 91 107 118 136 165 183 201 229 238 245 249 274 316 338 361 421 478 518 520 621 806 950 998 1015 1065 1073 1084 1115 1125 1337 1355 1369 1392 1397 1402 1410 1423 1437 1444 1451 1475 2833 2853 2920 2929 2945 2974 2976 3019 3068", "structure_Å": "Ru1 0.00 0.00 1.55; C2 -4.32 -1.21 2.62; H3 -4.38 -2.09 1.96; H4 -3.70 -1.50 3.49; H5 -5.35 -0.98 2.95; N6 -3.71 -0.10 1.87; C7 -3.18 0.89 2.58; C8 -3.52 1.07 4.04; H9 -3.69 2.13 4.26; H10 -4.43 0.52 4.31; H11 -2.70 0.73 4.69; N12 -2.34 1.77 1.98; C13 -1.85 2.90 2.78; H14 -1.30 2.57 3.67; H15 -1.12 3.47 2.17; H16 -2.66 3.58 3.08; C17 2.04 -0.08 1.54; O18 1.88 -0.08 2.77; Ru(s) 1.13 1.43 -0.24; Ru(s) 1.17 -1.39 -0.24; Ru(s) -1.47 1.45 0.10; Ru(s) -1.42 -1.43 0.07; Ru(s) -3.71 -0.01 -0.22; Ru(s) 3.38 0.03 0.07"}}, "run_times": ["a search for a fragment's poses with the learned potential PET-MAD (74 atoms): 623 s on 16 vCPUs (AMD EPYC).", "a search for a step's saddles with the learned potential PET-MAD (74 atoms): 1,813 s on 16 vCPUs (Intel Xeon).", "rev-vdW-DF2 search for a saddle and its ends in our DFT code, with the learned potential PET-MAD choosing the steps, 2 runs (74 atoms): 878 to 1,012 s each on 16 vCPUs (Intel Xeon).", "rev-vdW-DF2 relaxation of a slab in our DFT code (56 atoms): 27 s on 16 vCPUs (AMD EPYC).", "rev-vdW-DF2 single point on a slab in our DFT code, with a search for lower electronic states, 3 runs (56 to 74 atoms): 19 to 386 s each on 16 vCPUs (AMD EPYC).", "r²SCAN+rVV10 single point on a slab in our DFT code, with a search for lower electronic states, 2 runs (56 to 74 atoms): 107 to 114 s each on 16 vCPUs (AMD EPYC).", "optB88-vdW single point on a slab in our DFT code, with a search for lower electronic states, 2 runs (56 to 74 atoms): 55 to 68 s each on 16 vCPUs (AMD EPYC, Intel Xeon).", "RPBE single point on a slab in our DFT code, with a search for lower electronic states, 2 runs (56 to 74 atoms): 29 to 35 s each on 16 vCPUs (AMD EPYC).", "searches for saddles and their ends with a learned potential, and not DFT (74 atoms): 28 s on one shared H100.", "rev-vdW-DF2 force constants of an adsorbate by finite differences in our DFT code, 3 runs (74 atoms): 406 to 587 s each on 16 vCPUs (AMD EPYC)."]}